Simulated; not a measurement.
{"formula": "Sc4RuCu2", "space_group": "R-3m", "property": "optical response and colour of a metal", "method": {"name": "r²SCAN", "program": "dft", "known_error": "In our tests on 21 metals, its reflectance near 633 nm missed the measured one by 4 percentage points in the median, but by 19 to 28 in copper, TiN and AuAl₂, and in an earlier test by 38 in VN."}, "notes": ["The spectrum is that of independent particles, without local fields or spin–orbit coupling. The free electrons' damping isn't calculated, but taken as 0.1 eV. The transitions between bands are smeared by 0.1 eV, and their lifetimes, which would smooth peaks and dips, are left out.", "A reflectance is a flat surface's at normal incidence, and the colour is that of its mirror reflection in daylight. They and ε are means over polarisations. The film is free-standing and has that mean ε, and the sunlight is AM1.5G. The sphere is far smaller than the wavelength, and a value for a range is a mean over photon energy. The dip is the lowest clear local minimum from 390 to 750 nm, and its place is only rough.", "r²SCAN puts the filled d bands of Cu too high, so any transitions from them begin too low, in a true metal by some tenths of an eV.", "The lowest plasmon is taken as the first energy at which ε₁ rises through zero with an ε₂ under 2, or under 5 if that zero is sharp. The strongest peak of energy loss can lie far higher. Over 8 eV ε₁ often grazes zero, so the plasmon can be many eV wide, and another zero could have counted. Its energy hasn't been tested against measurement."], "structure": {"cell": {"a": 4.537, "c": 21.991}, "sites": [["Sc", "6c", 0, 0, 0.1243], ["Sc", "6c", 0, 0, 0.3768], ["Ru", "3a", 0, 0, 0], ["Cu", "6c", 0, 0, 0.2552]], "relaxed_in": "r²SCAN", "starting_structure": "a calculated one from the Alexandria database"}, "values": {"unscreened_plasma_energy_of_free_electrons_eV": 3.48, "polarisation_of_plasmon_and_onset": "none, as they are those of the mean ε", "lowest_plasmon_eV": 12.93, "interband_onset_eV": null, "reflectance_percent": {"450 nm": 47, "550 nm": 43, "633 nm": 47, "650 nm": 48}, "permittivity_at_633_nm": {"ε1": 1.3, "ε2": 15}, "dip_in_reflectance": {"wavelength_nm": 560, "reflectance_percent": 43}, "interband_ε2": {"0.5 eV": 60, "0.75 eV": 49, "1 eV": 35, "1.25 eV": 18, "1.5 eV": 13, "2 eV": 14, "3 eV": 11, "5 eV": 7.5}, "colour_CIELAB": {"L*": 73, "a*": 0, "b*": -2, "C*": 2}, "sunlight_absorbed_by_an_opaque_piece_percent": 46, "daylight_through_a_10_nm_film_percent": 31, "width_of_hyperbolic_range_eV": 0.0, "absorption_of_a_small_sphere_in_water_um2_per_um3": {"400 to 700 nm": 17, "700 to 1350 nm": 7.8}, "mean_interband_ε2_from_800_to_2500_nm": 34}, "ground_state": {"method": "r²SCAN", "program": "dft", "energy_above_hull_meV_per_atom": 79, "magnetic_order": "none"}, "notes_on_the_results": {"notes": ["The mean ε₁ first rises through zero at 1.58 eV, but with an ε₂ of 14 that is too damped to count as a plasmon. The lowest zero that is sharp, or has little loss, is the plasmon at 12.93 eV.", "Up to 8 eV, the mean ε₂ of the transitions between bands has local peaks of 61 at 0.6 eV and 14 at 4.3 eV. It is already over 1 at 0.3 eV, the lowest energy that is looked at, so no onset is given. A clear window, in which it stays under 1 just above the plasmon, is looked for only where the plasmon lies under 5 eV.", "At 633 nm, depending on the polarisation, it reflects 48% across c and 45% along c, a contrast of 3 points.", "Between 0.5 and 5 eV, a small sphere of it in water absorbs with its most prominent peak at 3.39 eV, where its cross-section for each volume is 32 μm² per μm³ and ε is 0.71 + 9.3i for the polarisation that absorbs most. By 5 eV that cross-section has risen further, to 69. The sphere's plasmon needs ε₁ near −3.5 and a small ε₂.", "From 2.79 eV to 3.14 eV, ε₁ is negative for one polarisation and positive for another, and that is the widest of several such stretches. But to count as hyperbolic it has to be larger in size than ε₂ in both, and no such range is 0.05 eV wide. Within that stretch it comes nearest at 2.92 eV, where ε is −0.93 + 12i across c and 0.96 + 11i along c."]}, "run_times": {"this_property": ["r²SCAN single point with independent-particle optics (7 atoms, 500 k-points, 114 bands, k·p interpolation between the k-points): 43 s on 4 vCPUs (AMD EPYC)."]}}